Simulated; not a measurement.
{"formula": "CoSnO3", "space_group": "R3c", "property": "band gap", "method": {"name": "HSE06, without phonons or spin–orbit coupling, but for the values that name the coupling", "program": "dft", "known_error": "In our tests on 44 magnetic insulators of 3d metals, HSE06 missed the measured gap, mostly an edge of absorption, by 0.7 eV on average, and was usually too wide."}, "notes": ["HSE06's band edges were sought on its k-mesh, at points where the ground state's bands lie at or near their edges, and where its own levels pointed to a narrower gap. So a place that symmetry doesn't fix is usually taken from those bands, and is only rough.", "That is with the moments along c, and is only an estimate, since a magnet's band edges may be other states in the two methods.", "Coordinates of k are in the reciprocal axes of the conventional cell.", "The remaining notes are on the crystal's structure and ground state.", "r²SCAN+U can choose the wrong magnetic order, or give one to a crystal that really has none."], "structure": {"cell": {"a": 5.285, "c": 13.996}, "sites": [["Co", "6a", 0, 0, 0], ["Sn", "6a", 0, 0, 0.2128], ["O", "18b", 0.0382, 0.3601, 0.2796]], "relaxed_in": "r²SCAN+U (U = 2.3 eV on Co)", "starting_structure": "a calculated one from the Alexandria database"}, "values": {"band_gap_eV": 2.31, "gap_type": "indirect", "valence_top_at": "near k = (0, 0, 0.66)", "conduction_bottom_at": "Γ", "least_direct_gap_eV": 2.4, "least_direct_gap_at": "Γ", "band_gap_with_spin_orbit_eV": 2.28, "sizes_of_the_largest_moments_within_atomic_spheres_μB": {"Co": 2.59}}, "ground_state": {"method": "r²SCAN+U", "program": "dft", "energy_above_hull_meV_per_atom": 11, "band_gap_eV": 1.56, "band_gap_with_spin_orbit_eV": 1.54, "magnetic_order": "antiferromagnetic"}, "notes_on_the_results": {"notes": ["At their nearest, the two edges' k-points lie 0.29 Å⁻¹ apart.", "The gap with spin–orbit coupling is HSE06's, less the 0.03 eV that the coupling takes from the gap in r²SCAN+U on this structure."]}, "run_times": {"this_property": ["HSE06 single point with band energies (10 atoms, 4×4×4 k-mesh, bands at 1 k-point, spin-polarised): 38 s on 16 vCPUs (AMD EPYC)."]}}